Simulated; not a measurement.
{"formula": "Pd8AlP2", "space_group": "C2/m", "property": "Bader charges", "method": {"name": "r²SCAN, with Bader's analysis of the density", "program": "our DFT code", "known_error": "In our tests on over 100 crystals, our DFT code's and VASP's mean charges of an element differed by 0.01 e in the median, and by about 0.3 e at most, in perchlorates, where our DFT code's match a calculation with all the electrons."}, "notes": ["Sites are numbered by element in the order of the structure's list, and are given only where an element's atoms differ by 0.05 e or more.", "A Bader charge is not an oxidation state: in a salt it's usually smaller, and in an alloy it also counts how the atoms share the space.", "Our own script averages the atoms' charges, and gives any maximum of the density on a bond between two like atoms of a non-metal or metalloid to those atoms.", "Electrons between the atoms, as in an electride, count as an atom's unless the density has a maximum there."], "structure": {"cell": {"a": 7.284, "b": 10.615, "c": 4.337, "beta": 105.09}, "sites": [["Pd", "4g", 0, 0.241, 0], ["Pd", "4i", 0.3726, 0, 0.1815], ["Pd", "8j", 0.194, 0.1287, 0.5894], ["Al", "2a", 0, 0, 0], ["P", "4h", 0, 0.3227, 0.5]], "relaxed_in": "r²SCAN", "starting_structure": "a calculated one from the Alexandria database"}, "values": {"mean_charges_e": {"Pd": -0.23, "Al": 1.69, "P": 0.07}, "charges_of_unlike_sites_e": {"Pd1": -0.29, "Pd2": -0.25, "Pd3": -0.19}, "mean_basin_volumes_Å3": {"Pd": 16.3, "Al": 7.8, "P": 11.9}}, "ground_state": {"method": "r²SCAN", "program": "our DFT code", "energy_above_hull_meV_per_atom": 50, "magnetic_order": "none"}, "run_times": {"this_property": ["Our DFT code, r²SCAN single point with Bader charges (11 atoms, 588 k-points): 19 s on 16 vCPUs (AMD EPYC)."]}}